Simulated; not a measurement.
{"formula": "TiSn2", "space_group": "I4/mcm", "property": "plasma frequency and Fermi velocity", "method": {"name": "r²SCAN", "program": "The DFT code and BoltzTraP2 26.3.1", "known_error": "In our tests on 28 metals, its plasma frequencies missed the measured ones by 13% in the median and were mostly too high, most of all in the magnets Fe and FeSn, at 1.7 and 2.6 times the measured."}, "notes": ["BoltzTraP2 interpolated the bands from 486 irreducible k-points. The sums over the Fermi surface are at 300 K, without spin–orbit coupling. The plasma frequency is Drude's, unscreened. All electrons are taken to have one mean free path λ, which isn't calculated. Correlations that make electrons heavier are left out.", "These are the figures of the magnetic order that is given, and can change much with that order.", "The remaining notes are on the crystal's structure and ground state.", "r²SCAN puts grey tin, the reference for Sn, about 0.1 eV per atom too far below white tin, the metal (against the real difference in Mehl et al., arXiv:2010.07168). So a metal's formation energy can be about 0.1 eV too high for each Sn atom, as our fit to measured intermetallics also finds, with a wide scatter. That changes its energy above the hull only where elemental Sn is a competing phase."], "caution": "The crystal's structure or ground state is in some doubt; see the notes after the results.", "structure": {"cell": {"a": 6.919, "c": 5.842}, "sites": [["Ti", "4a", 0, 0, 0.25], ["Sn", "8h", 0.2001, 0.7001, 0]], "relaxed_in": "r²SCAN", "starting_structure": "a calculated one from the Alexandria database"}, "values": {"plasma_frequency_eV": 4.57, "rms_fermi_velocity_1e5_m_per_s": 7.62, "resistivity_times_mean_free_path_1e-16_ohm_m2": 18.9, "lowest_plasma_frequency_eV": 4.5, "highest_plasma_frequency_eV": 4.61, "resistivity_times_mean_free_path_along_best_axis_1e-16_ohm_m2": 18.1, "resistivity_times_mean_free_path_along_worst_axis_1e-16_ohm_m2": 20.8}, "ground_state": {"method": "r²SCAN", "program": "dft", "energy_above_hull_meV_per_atom": 69, "magnetic_order": "antiferromagnetic"}, "notes_on_the_results": {"notes": ["The plasma frequency is 4.61 eV in the ab plane and 4.50 along c, with a root mean square of 4.57. On their own k-mesh, these sums have 0.32 states per eV and atom at the Fermi level.", "The resistivity times λ is 18.1 × 10⁻¹⁶ Ω m² in the ab plane and 20.8 along c, with a harmonic mean of 18.9.", "The remaining notes are on the crystal's structure and ground state.", "Another structure of this formula, one from Alexandria in space group Fddd, lies 26 meV per atom below the crystal.", "Only some starts reach its moments, and DFT often gives such a metal moments that the real one lacks, so this one's may not be real."]}, "run_times": {"this_property": ["r²SCAN single point with band energies, 7 runs (12 atoms, 360 k-points, spin-polarised): from 17 s (bands at 36 k-points) to 86 s (bands at 486 k-points) on 16 vCPUs, summing to 5.6 min.", "BoltzTraP2, band interpolation and Boltzmann transport, 4 runs (12 atoms, 22 bands): from 8 s (36 irreducible k-points) to 17 s (486 irreducible k-points) on 4 vCPUs (AMD EPYC), summing to 45 s.", "Together these used 93 vCPU-minutes."]}}